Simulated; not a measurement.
{"series": "Al–H pairs in conductors", "what_changes": "the host", "about": "These values are gathered from the members' own records, and the series may have further members that aren't given here. A pair of members is compared in the methods that have both. The methods disagree on it if two put it in opposite orders, each by more than any stated margin, and it's otherwise too close to tell if one is within that margin. Signs are counted likewise. A percentage is null where the mean size is within the margin. Agreement between methods doesn't show that they're right.", "quantities": [{"quantity": "the greatest binding energy among the forms calculated, positive where the two attract, in eV", "methods_and_checks": ["Plane-wave PAW DFT in VASP 6.6.1, at 0 K and with no zero-point energy, in one periodic supercell of the ideal crystal. The learned potential PET-MAD proposed starts, and r²SCAN relaxed them. PBEsol and RPBE are single points on those structures, scaled to each one's own volume, and might themselves prefer others. All three share r²SCAN's corrections for a denser k-mesh and for elastic images. Against five measured pairs of substitutional metals in Cu and Ag, r²SCAN's mean error is 0.03 eV (29%), and it missed our mark on their differences, so close members may be out of order. It binds six measured pairs with interstitial guests in Nb and Ta 8 to 80% too weakly, which met our mark for two interstitials, and missed it for an interstitial with a substitutional guest. Compounds haven't been checked. In three tests in Al and Cu, a larger cell moved r²SCAN's values by 0.001 to 0.08 eV (2 to 60%)."], "members": [{"member": "Cu, with Al (in place of Cu) and H (between the sites)", "note": "r²SCAN's are 4.00 Å apart.", "r²SCAN": 0.003, "PBEsol": 0.0, "RPBE": 0.006}, {"member": "Ir, with Al (in place of Ir) and H (between the sites)", "note": "r²SCAN's are 3.31 Å apart.", "r²SCAN": 0.064, "PBEsol": 0.061, "RPBE": 0.058}, {"member": "Mo, with Al (in place of Mo) and H (between the sites)", "note": "r²SCAN's are 2.83 Å apart.", "r²SCAN": 0.103, "PBEsol": 0.102, "RPBE": 0.095}, {"member": "Rh, with Al (in place of Rh) and H (between the sites)", "note": "r²SCAN's are 3.30 Å apart.", "r²SCAN": 0.051, "PBEsol": 0.052, "RPBE": 0.049}, {"member": "Ru, with Al (in place of Ru) and H (between the sites)", "note": "r²SCAN's are 3.28 Å apart.", "r²SCAN": 0.063, "PBEsol": 0.06, "RPBE": 0.057}], "agreement": {"margin": 0.02, "all methods": {"on_each_member's_sign": {"agree": 4, "disagree": 0, "too_close_to_tell": 1}, "on_each_pair's_order": {"agree": 7, "disagree": 0, "too_close_to_tell": 3}}, "PBEsol against r²SCAN": {"on_each_member's_sign": {"agree": 4, "disagree": 0, "too_close_to_tell": 1}, "on_each_pair's_order": {"agree": 7, "disagree": 0, "too_close_to_tell": 3}, "mean_difference": -0.0018, "mean_absolute_difference_as_percent_of_the_mean_size": 3.9, "mean_absolute_difference_in_changes_between_members_as_percent_of_their_mean_size": 4.7}, "RPBE against r²SCAN": {"on_each_member's_sign": {"agree": 4, "disagree": 0, "too_close_to_tell": 1}, "on_each_pair's_order": {"agree": 7, "disagree": 0, "too_close_to_tell": 3}, "mean_difference": -0.0038, "mean_absolute_difference_as_percent_of_the_mean_size": 8.8, "mean_absolute_difference_in_changes_between_members_as_percent_of_their_mean_size": 12.2}}}, {"quantity": "the binding energy of the closest form calculated (r²SCAN's lowest of any within 0.15 Å of the least distance), positive where the two attract, in eV", "methods_and_checks": ["Plane-wave PAW DFT in VASP 6.6.1, at 0 K and with no zero-point energy, in one periodic supercell of the ideal crystal. The learned potential PET-MAD proposed starts, and r²SCAN relaxed them. PBEsol and RPBE are single points on those structures, scaled to each one's own volume, and might themselves prefer others. All three share r²SCAN's corrections for a denser k-mesh and for elastic images. Against five measured pairs of substitutional metals in Cu and Ag, r²SCAN's mean error is 0.03 eV (29%), and it missed our mark on their differences, so close members may be out of order. It binds six measured pairs with interstitial guests in Nb and Ta 8 to 80% too weakly, which met our mark for two interstitials, and missed it for an interstitial with a substitutional guest. Compounds haven't been checked. In three tests in Al and Cu, a larger cell moved r²SCAN's values by 0.001 to 0.08 eV (2 to 60%)."], "members": [{"member": "Cu, with Al (in place of Cu) and H (between the sites)", "note": "r²SCAN's are 2.03 Å apart.", "r²SCAN": -0.204, "PBEsol": -0.196, "RPBE": -0.168}, {"member": "Ir, with Al (in place of Ir) and H (between the sites)", "note": "r²SCAN's are 1.83 Å apart.", "r²SCAN": -0.033, "PBEsol": -0.166, "RPBE": -0.084}, {"member": "Mo, with Al (in place of Mo) and H (between the sites)", "note": "r²SCAN's are 1.81 Å apart.", "r²SCAN": 0.037, "PBEsol": 0.039, "RPBE": 0.024}, {"member": "Rh, with Al (in place of Rh) and H (between the sites)", "note": "r²SCAN's are 2.12 Å apart.", "r²SCAN": -0.119, "PBEsol": -0.115, "RPBE": -0.114}, {"member": "Ru, with Al (in place of Ru) and H (between the sites)", "note": "r²SCAN's are 2.02 Å apart.", "r²SCAN": -0.053, "PBEsol": -0.051, "RPBE": -0.057}], "agreement": {"margin": 0.02, "all methods": {"on_each_member's_sign": {"agree": 5, "disagree": 0}, "on_each_pair's_order": {"agree": 8, "disagree": 1, "too_close_to_tell": 1}}, "PBEsol against r²SCAN": {"on_each_member's_sign": {"agree": 5, "disagree": 0}, "on_each_pair's_order": {"agree": 8, "disagree": 1, "too_close_to_tell": 1}, "mean_difference": -0.0234, "mean_absolute_difference_as_percent_of_the_mean_size": 33.4, "mean_absolute_difference_in_changes_between_members_as_percent_of_their_mean_size": 50.0}, "RPBE against r²SCAN": {"on_each_member's_sign": {"agree": 5, "disagree": 0}, "on_each_pair's_order": {"agree": 9, "disagree": 0, "too_close_to_tell": 1}, "mean_difference": -0.0054, "mean_absolute_difference_as_percent_of_the_mean_size": 24.4, "mean_absolute_difference_in_changes_between_members_as_percent_of_their_mean_size": 33.8}}}]}